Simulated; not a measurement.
{"series": "HfO2 with 1 X on cation sites and 2 Ta on cation sites, in a cell of 32 formula units, stress-free", "what_changes": "the element X", "about": "These values are gathered from the members' own records, and the series may have further members that aren't given here. A pair of members is compared in the methods that have both. The methods disagree on it if two put it in opposite orders, each by more than any stated margin, and it's otherwise too close to tell if one is within that margin. Signs are counted likewise. A percentage is null where the mean size is within the margin. Agreement between methods doesn't show that they're right.", "quantities": [{"quantity": "the monoclinic (P2₁/c) phase's energy over the polar phase's, in meV per formula unit", "methods_and_checks": ["DFT, from structures that the learned potential PET-MAD proposed. Each semilocal functional has its own relaxations, and any other method is a single point on those of r²SCAN+rVV10. The nearest checks against measurements follow, for r²SCAN+rVV10. The tetragonal phase's energy over the monoclinic's at 0 K, against the heats of that change in hot HfO2 and ZrO2: 28% too high on 2 values (mark 30%); the change is 98% off. This missed our marks. Whether the dopants with which one lab found a high remanent polarisation (Y, La, Sr, Ba, Nd, Sm and Er) favour polar over monoclinic HfO2, at 6.25%, more than those with a low one (Al, Ga, In, Mg, Co and Ni): 42 of 42 pairs go the right way. This met our marks. The order within either group wasn't tested. Which way HfO2's phases move with more Y, Sr, Ba, Mg or Ce, against experiment: 5 of 6 go the right way. This met our marks. The wrong one is Mg's."], "members": [{"member": "Mg", "r²SCAN+rVV10": -43.3, "r²SCAN": -60.3, "PBEsol": -59.3, "LDA": -48.4, "HSE06": -68.1}, {"member": "Ca", "r²SCAN+rVV10": -41.3, "r²SCAN": -58.2, "PBEsol": -57.8, "LDA": -46.8, "HSE06": -65.9}, {"member": "Sr", "r²SCAN+rVV10": -38.1, "r²SCAN": -54.6, "PBEsol": -54.5, "LDA": -43.4, "HSE06": -62.5}, {"member": "Ba", "r²SCAN+rVV10": -35.8, "PBEsol": -51.4, "LDA": -40.8, "HSE06": -59.1}]}, {"quantity": "the tetragonal (P4₂/nmc) phase's energy over the polar phase's, in meV per formula unit", "methods_and_checks": ["DFT, from structures that the learned potential PET-MAD proposed. Each semilocal functional has its own relaxations, and any other method is a single point on those of r²SCAN+rVV10. The nearest checks against measurements follow, for r²SCAN+rVV10. The tetragonal phase's energy over the monoclinic's at 0 K, against the heats of that change in hot HfO2 and ZrO2: 28% too high on 2 values (mark 30%); the change is 98% off. This missed our marks. Whether the dopants with which one lab found a high remanent polarisation (Y, La, Sr, Ba, Nd, Sm and Er) favour polar over monoclinic HfO2, at 6.25%, more than those with a low one (Al, Ga, In, Mg, Co and Ni): 42 of 42 pairs go the right way. This met our marks. The order within either group wasn't tested. Which way HfO2's phases move with more Y, Sr, Ba, Mg or Ce, against experiment: 5 of 6 go the right way. This met our marks. The wrong one is Mg's."], "members": [{"member": "Mg", "note": "Its own record lists a doubt. In r²SCAN, the tetragonal phase relaxed to a structure nearer to the polar phase.", "r²SCAN+rVV10": 70.5, "PBEsol": 65.5, "LDA": 63.1, "HSE06": 64.4}, {"member": "Ca", "note": "Its own record lists a doubt. The cell that is listed as tetragonal is so only on average. It has distorted with the cell's own period, and only 38% of the Hf and Zr that could have eight bonds keep them. An undistorted tetragonal phase would lie higher.", "r²SCAN+rVV10": 55.2, "r²SCAN": 55.6, "PBEsol": 50.9, "LDA": 47.5, "HSE06": 50.6}, {"member": "Sr", "note": "Its own record lists a doubt. The cell that is listed as tetragonal is so only on average. It has distorted with the cell's own period, and only 34% of the Hf and Zr that could have eight bonds keep them. An undistorted tetragonal phase would lie higher.", "r²SCAN+rVV10": 48.2, "r²SCAN": 48.7, "PBEsol": 44.6, "LDA": 40.9, "HSE06": 44.0}, {"member": "Ba", "note": "Its own record lists a doubt. The cell that is listed as tetragonal is so only on average. It has distorted with the cell's own period, and only 31% of the Hf and Zr that could have eight bonds keep them. An undistorted tetragonal phase would lie higher.", "r²SCAN+rVV10": 46.1, "r²SCAN": 46.2, "PBEsol": 42.5, "LDA": 39.5, "HSE06": 41.4}], "agreement": {"margin": 2.0, "all methods": {"on_each_member's_sign": {"agree": 4, "disagree": 0}, "on_each_pair's_order": {"agree": 5, "disagree": 0, "too_close_to_tell": 1}}, "PBEsol against r²SCAN+rVV10": {"on_each_member's_sign": {"agree": 4, "disagree": 0}, "on_each_pair's_order": {"agree": 6, "disagree": 0}, "mean_difference": -4.13, "mean_absolute_difference_as_percent_of_the_mean_size": 7.5, "mean_absolute_difference_in_changes_between_members_as_percent_of_their_mean_size": 6.1}, "LDA against r²SCAN+rVV10": {"on_each_member's_sign": {"agree": 4, "disagree": 0}, "on_each_pair's_order": {"agree": 5, "disagree": 0, "too_close_to_tell": 1}, "mean_difference": -7.25, "mean_absolute_difference_as_percent_of_the_mean_size": 13.2, "mean_absolute_difference_in_changes_between_members_as_percent_of_their_mean_size": 4.2}, "HSE06 against r²SCAN+rVV10": {"on_each_member's_sign": {"agree": 4, "disagree": 0}, "on_each_pair's_order": {"agree": 6, "disagree": 0}, "mean_difference": -4.9, "mean_absolute_difference_as_percent_of_the_mean_size": 8.9, "mean_absolute_difference_in_changes_between_members_as_percent_of_their_mean_size": 7.2}, "r²SCAN against r²SCAN+rVV10": {"on_each_member's_sign": {"agree": 3, "disagree": 0}, "on_each_pair's_order": {"agree": 3, "disagree": 0}, "mean_difference": 0.333, "mean_absolute_difference_as_percent_of_the_mean_size": 0.7, "mean_absolute_difference_in_changes_between_members_as_percent_of_their_mean_size": 4.4}}}, {"quantity": "the polar phase's gap, in eV", "methods_and_checks": ["DFT, from structures that the learned potential PET-MAD proposed. Each semilocal functional has its own relaxations, and any other method is a single point on those of r²SCAN+rVV10. The gap counts a defect's level. The nearest checks against measurements follow. The HSE06 gap, against a film of Hf0.5Zr0.5O2: 6% too high on 1 value (mark 10%). This met our marks."], "members": [{"member": "Mg", "r²SCAN+rVV10": 4.18, "r²SCAN": 4.2, "PBEsol": 3.69, "LDA": 3.67, "HSE06": 5.33}, {"member": "Ca", "r²SCAN+rVV10": 4.19, "r²SCAN": 4.2, "PBEsol": 3.69, "LDA": 3.68, "HSE06": 5.33}, {"member": "Sr", "r²SCAN+rVV10": 4.14, "r²SCAN": 4.16, "PBEsol": 3.65, "LDA": 3.64, "HSE06": 5.29}, {"member": "Ba", "r²SCAN+rVV10": 3.85, "r²SCAN": 3.89, "PBEsol": 3.39, "LDA": 3.33, "HSE06": 4.98}], "agreement": {"margin": 0.03, "all methods": {"on_each_member's_sign": {"agree": 4, "disagree": 0}, "on_each_pair's_order": {"agree": 4, "disagree": 0, "too_close_to_tell": 2}}, "r²SCAN against r²SCAN+rVV10": {"on_each_member's_sign": {"agree": 4, "disagree": 0}, "on_each_pair's_order": {"agree": 5, "disagree": 0, "too_close_to_tell": 1}, "mean_difference": 0.0225, "mean_absolute_difference_as_percent_of_the_mean_size": 0.6, "mean_absolute_difference_in_changes_between_members_as_percent_of_their_mean_size": 8.5}, "PBEsol against r²SCAN+rVV10": {"on_each_member's_sign": {"agree": 4, "disagree": 0}, "on_each_pair's_order": {"agree": 5, "disagree": 0, "too_close_to_tell": 1}, "mean_difference": -0.485, "mean_absolute_difference_as_percent_of_the_mean_size": 11.9, "mean_absolute_difference_in_changes_between_members_as_percent_of_their_mean_size": 11.3}, "LDA against r²SCAN+rVV10": {"on_each_member's_sign": {"agree": 4, "disagree": 0}, "on_each_pair's_order": {"agree": 4, "disagree": 0, "too_close_to_tell": 2}, "mean_difference": -0.51, "mean_absolute_difference_as_percent_of_the_mean_size": 12.5, "mean_absolute_difference_in_changes_between_members_as_percent_of_their_mean_size": 5.7}, "HSE06 against r²SCAN+rVV10": {"on_each_member's_sign": {"agree": 4, "disagree": 0}, "on_each_pair's_order": {"agree": 5, "disagree": 0, "too_close_to_tell": 1}, "mean_difference": 1.14, "mean_absolute_difference_as_percent_of_the_mean_size": 27.9, "mean_absolute_difference_in_changes_between_members_as_percent_of_their_mean_size": 6.6}}}, {"quantity": "the barrier to uniform reversal by the tetragonal structure, in meV per formula unit", "methods_and_checks": ["DFT, from structures that the learned potential PET-MAD proposed. Each semilocal functional has its own relaxations, and any other method is a single point on those of r²SCAN+rVV10. A barrier is its top over the starting state, so it leaves out the larger climb from any lower structure on the way. Barriers have no measured values. The nearest checks against measurements follow, for r²SCAN+rVV10. The steepest slope of a uniform reversal's energy against its polarisation, on the route where it's least, against the coercive fields along c of (111) HfO2 films with Ce, Y or Zr: 7.7 times as large on 5 values (mark 50%). This missed our marks. Films switch by nuclei and moving walls."], "members": [{"member": "Mg", "r²SCAN+rVV10": 79.3, "r²SCAN": 79.0, "PBEsol": 75.2, "LDA": 74.5, "HSE06": 71.0}, {"member": "Ca", "r²SCAN+rVV10": 75.3, "r²SCAN": 73.6, "PBEsol": 70.4, "LDA": 69.7, "HSE06": 68.9}, {"member": "Sr", "r²SCAN+rVV10": 71.3, "r²SCAN": 69.2, "LDA": 66.0, "HSE06": 65.0}, {"member": "Ba", "note": "Its own record lists a doubt. In r²SCAN the band by the tetragonal structure settled on another way than in r²SCAN+rVV10, so its top (65.8 meV per formula unit) isn't counted as this route's barrier.", "r²SCAN+rVV10": 70.8, "LDA": 65.8, "HSE06": 64.0}]}, {"quantity": "the barrier to uniform reversal across the cation planes, in meV per formula unit", "methods_and_checks": ["DFT, from structures that the learned potential PET-MAD proposed. Each semilocal functional has its own relaxations, and any other method is a single point on those of r²SCAN+rVV10. A barrier is its top over the starting state, so it leaves out the larger climb from any lower structure on the way. Barriers have no measured values. The nearest checks against measurements follow, for r²SCAN+rVV10. The steepest slope of a uniform reversal's energy against its polarisation, on the route where it's least, against the coercive fields along c of (111) HfO2 films with Ce, Y or Zr: 7.7 times as large on 5 values (mark 50%). This missed our marks. Films switch by nuclei and moving walls."], "members": [{"member": "Mg", "r²SCAN+rVV10": 163.0, "r²SCAN": 176.3, "PBEsol": 164.9, "LDA": 161.3, "HSE06": 193.1}, {"member": "Ca", "r²SCAN+rVV10": 163.6, "r²SCAN": 176.3, "PBEsol": 163.7, "LDA": 161.1, "HSE06": 193.1}, {"member": "Sr", "r²SCAN+rVV10": 158.3, "r²SCAN": 170.4, "PBEsol": 157.6, "LDA": 154.8, "HSE06": 186.5}, {"member": "Ba", "r²SCAN+rVV10": 147.9, "r²SCAN": 158.7, "PBEsol": 146.4, "LDA": 144.0, "HSE06": 174.1}], "agreement": {"margin": 2.0, "all methods": {"on_each_member's_sign": {"agree": 4, "disagree": 0}, "on_each_pair's_order": {"agree": 5, "disagree": 0, "too_close_to_tell": 1}}, "r²SCAN against r²SCAN+rVV10": {"on_each_member's_sign": {"agree": 4, "disagree": 0}, "on_each_pair's_order": {"agree": 5, "disagree": 0, "too_close_to_tell": 1}, "mean_difference": 12.2, "mean_absolute_difference_as_percent_of_the_mean_size": 7.7, "mean_absolute_difference_in_changes_between_members_as_percent_of_their_mean_size": 15.6}, "PBEsol against r²SCAN+rVV10": {"on_each_member's_sign": {"agree": 4, "disagree": 0}, "on_each_pair's_order": {"agree": 5, "disagree": 0, "too_close_to_tell": 1}, "mean_difference": -0.05, "mean_absolute_difference_as_percent_of_the_mean_size": 0.7, "mean_absolute_difference_in_changes_between_members_as_percent_of_their_mean_size": 21.2}, "LDA against r²SCAN+rVV10": {"on_each_member's_sign": {"agree": 4, "disagree": 0}, "on_each_pair's_order": {"agree": 5, "disagree": 0, "too_close_to_tell": 1}, "mean_difference": -2.9, "mean_absolute_difference_as_percent_of_the_mean_size": 1.8, "mean_absolute_difference_in_changes_between_members_as_percent_of_their_mean_size": 14.7}, "HSE06 against r²SCAN+rVV10": {"on_each_member's_sign": {"agree": 4, "disagree": 0}, "on_each_pair's_order": {"agree": 5, "disagree": 0, "too_close_to_tell": 1}, "mean_difference": 28.5, "mean_absolute_difference_as_percent_of_the_mean_size": 18.0, "mean_absolute_difference_in_changes_between_members_as_percent_of_their_mean_size": 25.1}}}, {"quantity": "the barrier on the lowest free path found, in meV per formula unit", "methods_and_checks": ["DFT, from structures that the learned potential PET-MAD proposed. Each semilocal functional has its own relaxations, and any other method is a single point on those of r²SCAN+rVV10. A barrier is its top over the starting state, so it leaves out the larger climb from any lower structure on the way. On a free path the rows of atoms needn't reverse in step, so its barrier depends on the cell's size. The main method is r²SCAN+rVV10. The other methods have only the saddle that is highest in the main one. Barriers have no measured values. The nearest checks against measurements follow, for r²SCAN+rVV10. The steepest slope of a uniform reversal's energy against its polarisation, on the route where it's least, against the coercive fields along c of (111) HfO2 films with Ce, Y or Zr: 7.7 times as large on 5 values (mark 50%). This missed our marks. Films switch by nuclei and moving walls."], "members": [{"member": "Mg", "r²SCAN+rVV10": 56.0, "PBEsol": 54.9, "LDA": 54.5}, {"member": "Ca", "r²SCAN+rVV10": 57.3, "PBEsol": 56.2, "LDA": 55.9}, {"member": "Sr", "r²SCAN+rVV10": 58.5, "PBEsol": 57.3, "LDA": 57.1}, {"member": "Ba", "r²SCAN+rVV10": 51.1, "PBEsol": 48.0, "LDA": 51.0}]}, {"quantity": "the polarisation that reverses by the tetragonal structure, in μC/cm²", "methods_and_checks": ["DFT, from structures that the learned potential PET-MAD proposed. Each semilocal functional has its own relaxations, and any other method is a single point on those of r²SCAN+rVV10. The nearest checks against measurements follow, for r²SCAN+rVV10. The polarisation by the tetragonal route, against spontaneous ones inferred from Y-doped HfO2 films: 12% off on 3 values (mark 20%). This met our marks. That polarisation, against √3 times the remanent one of (111) HfO2 films with Ce, Y or Zr: 2.1 times as large on 5 values (mark 20%); the changes are 46% off; 2 of 2 go the right way. This missed our marks. A remanent value counts only the part of a film that is polar and switches."], "members": [{"member": "Mg", "r²SCAN+rVV10": 54.0, "r²SCAN": 51.8, "PBEsol": 54.3, "LDA": 56.8}, {"member": "Ca", "r²SCAN+rVV10": 54.2, "r²SCAN": 52.0, "PBEsol": 54.4, "LDA": 56.9}, {"member": "Sr", "r²SCAN+rVV10": 53.9, "r²SCAN": 51.7, "PBEsol": 54.1, "LDA": 56.7}, {"member": "Ba", "r²SCAN+rVV10": 54.0, "r²SCAN": 51.5, "PBEsol": 54.1, "LDA": 56.8}], "agreement": {"margin": 0.3, "all methods": {"on_each_member's_sign": {"agree": 4, "disagree": 0}, "on_each_pair's_order": {"agree": 0, "disagree": 0, "too_close_to_tell": 6}}, "r²SCAN against r²SCAN+rVV10": {"on_each_member's_sign": {"agree": 4, "disagree": 0}, "on_each_pair's_order": {"agree": 0, "disagree": 0, "too_close_to_tell": 6}, "mean_difference": -2.28, "mean_absolute_difference_as_percent_of_the_mean_size": 4.2, "mean_absolute_difference_in_changes_between_members_as_percent_of_their_mean_size": null}, "PBEsol against r²SCAN+rVV10": {"on_each_member's_sign": {"agree": 4, "disagree": 0}, "on_each_pair's_order": {"agree": 0, "disagree": 0, "too_close_to_tell": 6}, "mean_difference": 0.2, "mean_absolute_difference_as_percent_of_the_mean_size": 0.4, "mean_absolute_difference_in_changes_between_members_as_percent_of_their_mean_size": null}, "LDA against r²SCAN+rVV10": {"on_each_member's_sign": {"agree": 4, "disagree": 0}, "on_each_pair's_order": {"agree": 0, "disagree": 0, "too_close_to_tell": 6}, "mean_difference": 2.77, "mean_absolute_difference_as_percent_of_the_mean_size": 5.1, "mean_absolute_difference_in_changes_between_members_as_percent_of_their_mean_size": null}}}, {"quantity": "the polarisation that reverses across the cation planes, in μC/cm²", "methods_and_checks": ["DFT, from structures that the learned potential PET-MAD proposed. Each semilocal functional has its own relaxations, and any other method is a single point on those of r²SCAN+rVV10. The nearest checks against measurements follow, for r²SCAN+rVV10. The polarisation by the tetragonal route, against spontaneous ones inferred from Y-doped HfO2 films: 12% off on 3 values (mark 20%). This met our marks. That polarisation, against √3 times the remanent one of (111) HfO2 films with Ce, Y or Zr: 2.1 times as large on 5 values (mark 20%); the changes are 46% off; 2 of 2 go the right way. This missed our marks. A remanent value counts only the part of a film that is polar and switches."], "members": [{"member": "Mg", "r²SCAN+rVV10": 68.6, "r²SCAN": 70.1, "PBEsol": 68.4, "LDA": 68.0}, {"member": "Ca", "r²SCAN+rVV10": 67.9, "r²SCAN": 69.3, "LDA": 67.3}, {"member": "Sr", "r²SCAN": 69.2, "PBEsol": 67.6, "LDA": 67.2}, {"member": "Ba", "r²SCAN+rVV10": 67.4, "r²SCAN": 69.1, "PBEsol": 67.3, "LDA": 66.7}]}]}